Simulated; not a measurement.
{"formula": "SrCaZnIn", "space_group": "F-43m", "property": "relaxed structure and formation energy", "method": {"name": "r²SCAN", "program": "dft", "known_error": "On alloys and other crystals with few anions or none in our tests, it missed measured formation enthalpies by 0.05 eV per atom and volumes by 1.5% on average. Its competing phases and elements may have used any of our builds. Put on one zero, their energies agreed within 0.13 meV per atom in nine of ten, but about one magnetic run in fifty ended in another state."}, "notes": ["A learned potential took the relaxation's first steps, and DFT finished it. No distortion of lower symmetry was looked for, except any that an order of spins or orbitals brings, so the crystal may be unstable against one.", "The hull is built from a list of measured and predicted phases of these elements, in the same method. Most of those were relaxed by a learned potential and then loosely by DFT, which in a few left the potential's cell as it was.", "The states at the Fermi level are averaged over about 0.1 eV.", "The formation energy is relative to fcc Sr (ferromagnetic in r²SCAN, unlike the real metal; the moments lower that metal by about 8 meV per Sr atom), fcc Ca, hcp Zn and tetragonal In.", "Our list of phases has no other structure of this formula, so none was compared."], "values": {"formation_energy_eV_per_atom": -0.371, "energy_above_hull_meV_per_atom": 57, "cohesive_energy_eV_per_atom": 2.31, "band_gap_eV": 0.0, "states_at_fermi_level_per_eV_per_atom": 0.58, "unenhanced_sommerfeld_coefficient_mJ_per_K2_per_mol_of_atoms": 1.37, "density_g_per_cm3": 4.39, "volume_Å3_per_atom": 29.1, "magnetic_order": "none", "dimensions_of_bonding": 3, "is_polar": false, "nearest_neighbours_Å": {"Ca–Zn": 3.36, "Sr–In": 3.36, "Sr–Zn": 3.36}, "neighbours": {"Sr": "4 Zn at 3.36 Å, 4 In at 3.36 Å and 6 Ca at 3.88 Å", "Ca": "4 Zn at 3.36 Å, 4 In at 3.36 Å and 6 Sr at 3.88 Å", "Zn": "4 Sr at 3.36 Å and 4 Ca at 3.36 Å", "In": "4 Sr at 3.36 Å and 4 Ca at 3.36 Å"}, "shortest_distances_of_other_pairs_Å": {"Zn–In": 3.88}, "lowest_mixture_of_other_formulas": [{"formula": "CaZn2", "space_group": "Imma", "share_of_atoms": 0.375, "formation_energy_eV_per_atom": -0.318, "structure_is_from": "the Materials Project"}, {"formula": "Sr3In2", "space_group": "C2/c", "share_of_atoms": 0.234, "formation_energy_eV_per_atom": -0.484, "structure_is_by_analogy": true}, {"formula": "SrIn", "space_group": "Fdd2", "share_of_atoms": 0.219, "formation_energy_eV_per_atom": -0.564, "structure_is_from": "the Materials Project"}, {"formula": "Ca8In3", "space_group": "P-1", "share_of_atoms": 0.172, "formation_energy_eV_per_atom": -0.423, "structure_is_from": "the Materials Project"}], "energy_above_that_mixture_meV_per_atom": 57}, "structure": {"cell": {"a": 7.751}, "sites": [["Sr", "4a", 0, 0, 0], ["Ca", "4b", 0.5, 0.5, 0.5], ["Zn", "4c", 0.25, 0.25, 0.25], ["In", "4d", 0.75, 0.75, 0.75]], "relaxed_in": "r²SCAN", "before_relaxation": {"source": "a calculated one from the Alexandria database", "space_group": "F-43m", "cell": {"a": 7.795}, "sites": [["Sr", "4a", 0, 0, 0], ["Ca", "4b", 0.5, 0.5, 0.5], ["Zn", "4c", 0.25, 0.25, 0.25], ["In", "4d", 0.75, 0.75, 0.75]]}}, "notes_on_the_results": {"notes": ["No lower state came from starting with parallel or opposed spins."]}, "run_times": {"relaxation_and_ground_state": ["The learned potential PET-MAD, first guess at the structure, which DFT may not use (4 atoms): 11 s on 4 vCPUs (AMD EPYC).", "r²SCAN single point, 8 runs: from 5 s (4 atoms, 7×7×7 k-mesh, light settings) to 18 s (8 atoms, 216 k-points, spin-polarised, light settings) on 4 vCPUs (AMD EPYC), summing to 76 s.", "r²SCAN relaxation, 2 runs (4 atoms, 4 steps): 9 s (7×7×7 k-mesh) and 17 s (12×12×12 k-mesh) on 4 vCPUs (AMD EPYC).", "r²SCAN single point with band energies (4 atoms, 7×7×7 k-mesh, bands at 72 k-points): 11 s on 4 vCPUs (AMD EPYC).", "Together these used 8.3 vCPU-minutes."]}}